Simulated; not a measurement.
{"formula": "Ag2PdO2", "space_group": "Immm", "property": "Bader charges", "method": {"name": "r²SCAN, with Bader's analysis of the density", "program": "our DFT code", "known_error": "In our tests on over 100 crystals, our DFT code's and VASP's mean charges of an element differed by 0.01 e in the median, and by about 0.3 e at most, in perchlorates, where our DFT code's match a calculation with all the electrons."}, "notes": ["A Bader charge is not an oxidation state: in a salt it's usually smaller, and in an alloy it also counts how the atoms share the space.", "Our own script averages the atoms' charges, and gives any maximum of the density on a bond between two like atoms of a non-metal or metalloid to those atoms.", "The remaining notes are on the crystal's structure and ground state.", "r²SCAN puts Cu's and Ag's filled d levels too high, so such a compound's gap is typically 0.8 to 1.5 eV too narrow, and can close."], "structure": {"cell": {"a": 3.01, "b": 4.554, "c": 9.938}, "sites": [["Ag", "4i", 0, 0, 0.3576], ["Pd", "2a", 0, 0, 0], ["O", "4j", 0.5, 0, 0.1392]], "relaxed_in": "r²SCAN", "starting_structure": "a measured one from the Crystallography Open Database"}, "values": {"mean_charges_e": {"Ag": 0.56, "Pd": 0.81, "O": -0.97}, "mean_basin_volumes_Å3": {"Ag": 16.7, "Pd": 14.2, "O": 10.3}}, "ground_state": {"method": "r²SCAN", "program": "our DFT code", "energy_above_hull_meV_per_atom": 33, "magnetic_order": "none"}, "run_times": {"this_property": ["Our DFT code, r²SCAN single point with Bader charges (5 atoms, 512 k-points): 13 s on 4 vCPUs (AMD EPYC)."]}}